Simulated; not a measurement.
{"material": "amorphous SiO₂/largely crystalline HfO₂ with an oxide layer of Ge", "family": "dipole layers between amorphous silica and largely crystalline hafnia", "design": {"dopant": "Ge", "codopant": null, "share": 50}, "added_cations_1e14_per_cm2": {"Ge": 7.26}, "method": "Learned potentials made this structure. NEP89 quenched the two films, and PET-MAD relaxed them, and then, with every mass set to 25 u, melted the middle of the stack at 5000 K, held it at 3200 K for 4.5 ps, cooled it to 1400 K in 9 ps and then to 100 K, and relaxed it. r²SCAN at 500 eV (PAW, Γ point, dipole correction) then relaxed it for up to 12 steps, towards 0.12 eV/Å. Atoms tagged 0 stayed where the potentials put them, and those tagged 2 moved as one body. The undoped stacks' and crystalline oxides' values were calculated beforehand in the DFT code, with the same PAW files. A threshold shift is the vacuum step of a blank, which is the same stack with a layer of HfO₂, less this stack's.", "check_against_measurements": "This method missed its check: for six elements, differences between mean shifts were 0.32 V off, where 0.25 was allowed and predicting no change gives 0.44. That supports a large change's direction, and not its size. The other quantities are unchecked. No measured shift was compared for Ge.", "limits": "There is no silicon channel, gate metal or fixed charge, and the layer was put at the interface by hand. The potentials have no explicit long-range electrostatics. PET-MAD's energies favour large dipoles more than r²SCAN's do, so it probably exaggerates differences between layers. The slab's free faces can set its gap. The melt's height is fixed by an assumed volume for each oxide, which the added thickness mostly repeats.", "note": "This is one small glass. Its step scatters from glass to glass by 0.6 to 1.2 V, depending on the layer, so only the mean of many is a prediction. A state's shares are as the DFT code divides it among the atoms, and another division would give other shares.", "zero_of_the_shifts": "The blank only adds HfO₂ to HfO₂, which should shift nothing, yet its vacuum step lies 0.26 ± 0.05 V from that of the stack with no layer, for an unknown cause. So the zero of these shifts is unsure by about that much, and those from the blank were mostly more negative than the measured ones.", "threshold_shift_of_all_cells_V": {"mean": 0.011, "standard_error": 0.078, "cells": 122, "mean_from_the_stack_with_no_layer": 0.277}, "r2SCAN": {"vacuum_step_hafnia_less_silica_eV": -2.357, "slab_gap_eV": 3.616, "highest_filled_state_shares": {"O": 0.96, "Si": 0.03, "Hf": 0.01, "Ge": 0.0}, "lowest_empty_state_shares": {"O": 0.46, "Si": 0.0, "Hf": 0.53, "Ge": 0.01}, "threshold_shift_V": 0.682, "largest_force_left_eV_per_angstrom": 0.08, "dopants": {"Ge": {"effective_coordination_number": 4.02, "oxygen_bond_angstrom": 1.764, "share_of_its_oxygens_on_Si": 0.3, "share_of_its_oxygens_on_Hf": 0.67}}, "Si_O_Si_bridges": 40, "oxygens_on_one_Si": 16, "O_O_bonds": 0}, "structure_from_the_learned_potentials": {"cell_angstrom": [10.5, 10.5, 29.0], "elements": "O O O Si O O O Si Si Si O O O O Si O O O O O O O O O O Si Si O O O Si Si O Si O O Si O O O Si Si Si O Si O O Si O O O O O O O O Si O Si O O Si Si O Si O Si Si O Si O O O Hf O O Hf O O Hf O O O Hf O O Hf Hf Hf O O Hf Hf O O O Hf Hf O O O O O O O Hf O Hf Hf Hf O O O O O O O Hf O O Hf O O Hf O Hf O O O Hf Hf O Hf O O O O O O O O Hf Hf O O O O Ge Ge Ge O Ge O Ge O O Ge Ge O O O O O O O O O Ge", "tags": "100111011010110110000010100110101110001000001010011100100010110000110111221221111112122221112211212222122111121212221111221121111111212112222121111111111111111111111111", "positions_angstrom": [[4.621, 9.528, 10.847], [8.244, 7.063, 5.064], [1.873, 1.411, 6.884], [3.704, 6.974, 14.016], [3.388, 6.414, 12.524], [3.354, 8.577, 14.048], [1.326, 9.439, 7.153], [6.242, 5.64, 10.203], [9.91, 2.681, 9.558], [7.905, 9.722, 8.36], [9.669, 4.849, 12.197], [9.821, 8.393, 6.343], [6.766, 8.678, 12.149], [2.959, 6.155, 15.182], [4.308, 3.884, 6.273], [0.668, 2.554, 10.544], [4.225, 2.623, 13.125], [9.495, 9.501, 8.69], [7.973, 9.884, 5.149], [5.726, 4.216, 5.55], [7.394, 2.097, 5.417], [3.8, 10.243, 7.378], [2.242, 8.632, 11.619], [7.485, 3.846, 7.466], [7.305, 5.926, 9.029], [7.238, 3.66, 5.853], [0.405, 1.994, 6.633], [1.066, 3.353, 13.267], [7.142, 5.349, 11.531], [1.698, 5.361, 7.62], [2.539, 9.442, 15.139], [2.68, 9.256, 8.001], [3.108, 3.692, 10.43], [3.032, 9.85, 10.932], [8.608, 1.89, 10.201], [7.784, 0.582, 7.479], [1.443, 4.853, 6.089], [3.001, 4.612, 5.579], [8.076, 6.485, 13.512], [8.394, 4.509, 5.075], [8.338, 4.94, 8.324], [3.43, 1.327, 7.273], [1.965, 6.646, 8.559], [0.536, 7.417, 8.616], [5.976, 8.679, 10.708], [4.382, 4.26, 7.877], [9.355, 4.227, 9.357], [0.031, 8.687, 7.745], [7.431, 8.528, 7.321], [2.383, 9.835, 9.457], [2.706, 0.711, 11.676], [5.55, 7.12, 10.358], [0.649, 3.451, 5.996], [0.347, 5.81, 5.286], [6.952, 9.48, 9.651], [4.195, 2.248, 6.186], [9.213, 5.822, 5.601], [9.158, 5.789, 7.228], [8.554, 5.973, 12.025], [9.852, 1.128, 5.753], [9.38, 8.644, 13.84], [8.347, 1.447, 11.739], [8.248, 0.815, 5.925], [3.086, 7.684, 7.94], [8.273, 8.459, 5.906], [10.147, 2.132, 8.028], [2.129, 7.039, 11.688], [4.189, 3.465, 9.282], [3.798, 1.894, 8.745], [9.982, 3.64, 13.268], [0.883, 6.894, 12.769], [5.478, 4.224, 10.027], [9.138, 0.969, 21.66], [5.214, 9.805, 22.36], [8.994, 4.58, 17.82], [3.94, 2.663, 23.558], [5.413, 6.126, 22.048], [8.858, 10.405, 11.821], [9.628, 5.409, 20.13], [2.206, 4.328, 19.836], [1.939, 0.394, 14.707], [6.982, 0.417, 17.973], [6.788, 1.694, 12.215], [2.834, 7.688, 23.304], [5.988, 8.251, 17.935], [1.046, 4.339, 21.865], [5.307, 2.592, 22.018], [7.768, 0.926, 23.196], [0.376, 6.335, 21.848], [0.104, 7.266, 17.902], [7.935, 7.028, 18.493], [4.972, 10.087, 17.544], [2.594, 4.342, 23.167], [3.395, 9.643, 23.753], [8.784, 3.584, 21.415], [9.5, 7.862, 21.299], [10.475, 2.537, 22.125], [10.47, 2.886, 17.948], [6.013, 8.074, 22.849], [6.862, 5.913, 23.545], [3.8, 4.246, 21.522], [6.328, 4.311, 21.641], [0.514, 0.626, 17.417], [8.728, 9.447, 23.158], [1.139, 8.283, 22.395], [7.759, 3.771, 15.962], [10.494, 6.281, 15.402], [1.624, 6.21, 16.664], [7.813, 3.964, 19.657], [7.989, 7.547, 22.719], [9.324, 10.034, 19.629], [9.136, 2.596, 23.677], [0.914, 2.765, 16.178], [1.463, 2.672, 23.73], [1.564, 6.097, 23.609], [1.118, 0.68, 22.189], [4.138, 9.576, 19.238], [7.383, 7.942, 16.584], [7.219, 5.972, 15.905], [7.233, 6.669, 21.017], [10.225, 9.776, 21.596], [3.867, 7.716, 21.646], [8.724, 2.311, 19.258], [7.585, 0.622, 19.801], [6.151, 10.483, 23.935], [3.041, 7.967, 19.651], [6.513, 9.538, 15.764], [5.051, 6.687, 19.875], [8.896, 9.2, 16.886], [0.051, 9.364, 18.232], [2.28, 2.606, 11.832], [5.32, 6.967, 14.189], [7.9, 4.239, 23.043], [1.215, 8.489, 15.485], [6.431, 0.864, 21.631], [1.899, 6.254, 20.381], [1.291, 9.103, 19.776], [6.661, 2.678, 23.526], [9.292, 5.972, 23.055], [3.817, 0.866, 21.682], [4.019, 5.954, 23.567], [7.978, 0.505, 16.04], [2.693, 1.062, 23.328], [6.118, 2.493, 19.876], [6.401, 4.151, 14.213], [6.771, 1.951, 15.048], [2.773, 7.236, 17.865], [0.649, 1.142, 15.635], [5.154, 2.914, 18.373], [9.491, 6.157, 18.598], [3.437, 9.638, 16.432], [8.519, 8.785, 12.288], [0.89, 2.758, 19.813], [6.625, 5.881, 14.219], [2.179, 6.381, 10.184], [6.685, 9.257, 20.419], [0.191, 7.546, 14.253], [6.51, 7.648, 19.618], [8.74, 2.254, 16.798], [9.644, 0.611, 14.968], [6.522, 3.878, 17.794], [9.201, 3.97, 14.664], [9.017, 7.37, 11.312], [4.611, 1.565, 17.49], [9.236, 2.315, 12.736], [3.801, 3.874, 18.81], [1.193, 4.678, 18.0], [5.864, 2.471, 13.508]]}, "structure_after_r2SCAN": {"cell_angstrom": [10.5, 10.5, 29.0], "elements": "O O O Si O O O Si Si Si O O O O Si O O O O O O O O O O Si Si O O O Si Si O Si O O Si O O O Si Si Si O Si O O Si O O O O O O O O Si O Si O O Si Si O Si O Si Si O Si O O O Hf O O Hf O O Hf O O O Hf O O Hf Hf Hf O O Hf Hf O O O Hf Hf O O O O O O O Hf O Hf Hf Hf O O O O O O O Hf O O Hf O O Hf O Hf O O O Hf Hf O Hf O O O O O O O O Hf Hf O O O O Ge Ge Ge O Ge O Ge O O Ge Ge O O O O O O O O O Ge", "tags": "100111011010110110000010100110101110001000001010011100100010110000110111221221111112122221112211212222122111121212221111221121111111212112222121111111111111111111111111", "positions_angstrom": [[4.655, 9.498, 10.91], [8.244, 7.063, 5.064], [1.873, 1.411, 6.884], [3.776, 6.665, 13.958], [3.442, 6.191, 12.445], [3.431, 8.26, 14.062], [1.326, 9.439, 7.153], [6.236, 5.61, 10.214], [9.91, 2.664, 9.547], [7.905, 9.722, 8.36], [9.637, 4.616, 12.166], [9.821, 8.393, 6.343], [6.853, 8.578, 12.127], [3.016, 5.805, 15.082], [4.308, 3.884, 6.273], [0.68, 2.524, 10.515], [4.289, 2.405, 13.02], [9.495, 9.501, 8.69], [7.973, 9.884, 5.149], [5.726, 4.216, 5.55], [7.394, 2.097, 5.417], [3.8, 10.243, 7.378], [2.33, 8.487, 11.644], [7.485, 3.846, 7.466], [7.318, 5.915, 9.064], [7.238, 3.66, 5.853], [0.405, 1.994, 6.633], [1.117, 3.233, 13.245], [7.114, 5.273, 11.556], [1.698, 5.361, 7.62], [2.555, 9.112, 15.106], [2.68, 9.256, 8.001], [3.114, 3.663, 10.439], [3.049, 9.751, 10.96], [8.65, 1.814, 10.182], [7.784, 0.582, 7.479], [1.443, 4.853, 6.089], [3.001, 4.612, 5.579], [8.158, 6.288, 13.509], [8.394, 4.509, 5.075], [8.338, 4.94, 8.324], [3.43, 1.327, 7.273], [1.965, 6.646, 8.559], [0.536, 7.417, 8.616], [6.001, 8.642, 10.719], [4.382, 4.26, 7.877], [9.336, 4.206, 9.367], [0.031, 8.687, 7.745], [7.431, 8.528, 7.321], [2.406, 9.771, 9.484], [2.638, 0.592, 11.697], [5.548, 7.089, 10.375], [0.649, 3.451, 5.996], [0.347, 5.81, 5.286], [6.951, 9.457, 9.652], [4.195, 2.248, 6.186], [9.213, 5.822, 5.601], [9.158, 5.789, 7.228], [8.59, 5.8, 11.993], [9.852, 1.128, 5.753], [9.464, 8.425, 13.73], [8.445, 1.248, 11.682], [8.248, 0.815, 5.925], [3.086, 7.684, 7.94], [8.273, 8.459, 5.906], [10.147, 2.132, 8.028], [2.198, 6.893, 11.652], [4.186, 3.456, 9.276], [3.798, 1.894, 8.745], [10.018, 3.431, 13.241], [0.934, 6.682, 12.683], [5.477, 4.199, 10.02], [9.134, 0.552, 21.531], [5.211, 9.389, 22.232], [8.995, 4.186, 17.723], [3.937, 2.246, 23.43], [5.41, 5.709, 21.92], [8.993, 10.212, 11.669], [9.66, 5.009, 20.006], [2.196, 3.922, 19.715], [1.962, 0.044, 14.615], [7.002, 0.02, 17.879], [6.882, 1.414, 12.162], [2.83, 7.272, 23.176], [5.996, 7.86, 17.837], [1.042, 3.922, 21.737], [5.304, 2.176, 21.889], [7.764, 0.509, 23.068], [0.373, 5.918, 21.719], [0.117, 6.857, 17.763], [7.967, 6.658, 18.371], [4.985, 9.7, 17.471], [2.59, 3.925, 23.039], [3.391, 9.226, 23.625], [8.792, 3.179, 21.296], [9.501, 7.454, 21.168], [10.472, 2.12, 21.996], [10.473, 2.479, 17.834], [6.01, 7.657, 22.721], [6.859, 5.497, 23.417], [3.797, 3.829, 21.394], [6.325, 3.895, 21.512], [0.507, 0.247, 17.298], [8.724, 9.03, 23.03], [1.136, 7.867, 22.267], [7.757, 3.422, 15.874], [10.554, 5.952, 15.254], [1.65, 5.796, 16.539], [7.819, 3.552, 19.542], [7.985, 7.131, 22.591], [9.353, 9.622, 19.494], [9.133, 2.179, 23.549], [0.923, 2.394, 16.065], [1.459, 2.255, 23.602], [1.561, 5.68, 23.48], [1.114, 0.263, 22.061], [4.182, 9.171, 19.182], [7.372, 7.579, 16.465], [7.24, 5.601, 15.818], [7.25, 6.228, 20.893], [10.222, 9.359, 21.468], [3.864, 7.299, 21.518], [8.728, 1.904, 19.153], [7.611, 0.199, 19.694], [6.148, 10.066, 23.807], [3.057, 7.563, 19.527], [6.482, 9.181, 15.684], [5.07, 6.276, 19.761], [8.896, 8.828, 16.754], [0.066, 8.961, 18.079], [2.287, 2.504, 11.783], [5.392, 6.632, 14.124], [7.896, 3.823, 22.915], [1.226, 8.173, 15.443], [6.428, 0.448, 21.503], [1.919, 5.847, 20.279], [1.31, 8.689, 19.615], [6.658, 2.262, 23.398], [9.289, 5.555, 22.927], [3.814, 0.45, 21.554], [4.015, 5.537, 23.438], [7.967, 0.151, 15.935], [2.69, 0.645, 23.2], [6.112, 2.085, 19.752], [6.495, 3.83, 14.082], [6.771, 1.62, 14.966], [2.791, 6.812, 17.752], [0.648, 0.776, 15.514], [5.159, 2.536, 18.256], [9.502, 5.76, 18.475], [3.387, 9.306, 16.438], [8.613, 8.617, 12.183], [0.887, 2.345, 19.705], [6.71, 5.556, 14.102], [2.209, 6.297, 10.14], [6.739, 8.824, 20.316], [0.22, 7.279, 14.172], [6.539, 7.226, 19.497], [8.735, 1.882, 16.704], [9.634, 0.272, 14.863], [6.524, 3.52, 17.706], [9.234, 3.703, 14.64], [9.058, 7.17, 11.246], [4.65, 1.177, 17.371], [9.344, 2.06, 12.72], [3.788, 3.474, 18.677], [1.192, 4.275, 17.89], [5.911, 2.179, 13.415]]}, "run_times": ["melt and quench of 2 cells with the learned potential PET-MAD, 64 runs (168 atoms): 2,081 to 5,471 s each on 4 vCPUs (AMD EPYC, Intel Xeon).", "r²SCAN relaxation, 127 runs (168 atoms): 105 to 749 s each on 16 vCPUs (AMD EPYC, Intel Xeon).", "HSE06 single point, 4 runs (168 atoms): 431 to 1,491 s each on 16 vCPUs (AMD EPYC, Intel Xeon)."]}